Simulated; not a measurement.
{"formula": "Zr4GaC3", "space_group": "P6_3/mmc", "property": "shifts of the vibrations at Γ with pressure", "method": {"name": "harmonic modes at Γ, from force constants by perturbation theory in r²SCAN, in cells with 2% less and more volume, with the shape and atoms relaxed", "program": "The DFT code, with our own scripts for the modes and their slopes", "known_error": "In our only test on a metal, Sb, the slope was nearly twice the measured one, while in 14 insulators without moments, half of 62 measured slopes, all under 10 cm⁻¹ per GPa, were met within 0.4."}, "notes": ["A Grüneisen parameter is −d ln ν/d ln V, and a slope is that times the frequency over the bulk modulus, both at zero pressure and 0 K.", "Under 50 cm⁻¹ neither a Grüneisen parameter nor a slope counts as a value, since a small error in the forces can change them much.", "In our tests, two codes' Grüneisen parameters differed by up to 0.15 for lines above 170 cm⁻¹, and mostly by up to 0.4 for those from 90 to 150, and none under 90 was compared. For a line near 90 cm⁻¹ that pressure softens fast, they were −5.9 and −4.4.", "In our tests on 20 non-magnetic metals in r²SCAN, 1.5 times the k-points along each axis changed the highest line's Grüneisen parameter by 3% or less in 18, and by 10 and 14% in the other two.", "The k-points can move a metal's low modes far: in our tests a denser mesh raised one by half in one metal, and made a large imaginary one real in another.", "Wavevectors q are in the reciprocal axes of the conventional cell."], "caution": "Some of these results are doubtful; see the notes after them.", "values": {"highest_mode_slope_cm-1_per_GPa": 3.8, "highest_mode_gruneisen_parameter": 1.01, "least_gruneisen_parameter_of_modes_from_50_cm-1": 1.0, "modes": [{"frequency_cm-1": 47, "symmetry": "E2u", "allowed_in": "neither Raman nor infrared", "gruneisen_parameter": null, "slope_cm-1_per_GPa": null, "kinetic_energy_and_motion": "Zr 91%"}, {"frequency_cm-1": 69, "symmetry": "E2g", "allowed_in": "Raman", "gruneisen_parameter": 1.5, "slope_cm-1_per_GPa": 0.6, "kinetic_energy_and_motion": "Ga 50%, Zr 47%"}, {"frequency_cm-1": 72, "symmetry": "B2u", "allowed_in": "neither Raman nor infrared", "gruneisen_parameter": 2.3, "slope_cm-1_per_GPa": 1.0, "kinetic_energy_and_motion": "Zr 92%"}, {"frequency_cm-1": 103, "symmetry": "E1u", "allowed_in": "infrared", "gruneisen_parameter": 2.6, "slope_cm-1_per_GPa": 1.6, "kinetic_energy_and_motion": "Ga 79%, Zr 20%"}, {"frequency_cm-1": 103, "symmetry": "E1g", "allowed_in": "Raman", "gruneisen_parameter": 1.6, "slope_cm-1_per_GPa": 1.0, "kinetic_energy_and_motion": "Zr 94%"}, {"frequency_cm-1": 109, "symmetry": "B1g", "allowed_in": "neither Raman nor infrared", "gruneisen_parameter": 1.0, "slope_cm-1_per_GPa": 0.7, "kinetic_energy_and_motion": "Zr 57%, Ga 39%"}, {"frequency_cm-1": 121, "symmetry": "E2g", "allowed_in": "Raman", "gruneisen_parameter": 2.5, "slope_cm-1_per_GPa": 1.8, "kinetic_energy_and_motion": "Ga 50%, Zr 48%"}, {"frequency_cm-1": 153, "symmetry": "E2u", "allowed_in": "neither Raman nor infrared", "gruneisen_parameter": 1.5, "slope_cm-1_per_GPa": 1.4, "kinetic_energy_and_motion": "Zr 97%"}, {"frequency_cm-1": 154, "symmetry": "E1u", "allowed_in": "infrared", "gruneisen_parameter": 1.7, "slope_cm-1_per_GPa": 1.5, "kinetic_energy_and_motion": "Zr 91%"}, {"frequency_cm-1": 158, "symmetry": "A1g", "allowed_in": "Raman", "gruneisen_parameter": 1.5, "slope_cm-1_per_GPa": 1.4, "kinetic_energy_and_motion": "Zr 95%"}, {"frequency_cm-1": 175, "symmetry": "A2u", "allowed_in": "infrared", "gruneisen_parameter": 1.96, "slope_cm-1_per_GPa": 2.0, "kinetic_energy_and_motion": "Ga 59%, Zr 41%"}, {"frequency_cm-1": 188, "symmetry": "E2g", "allowed_in": "Raman", "gruneisen_parameter": 1.42, "slope_cm-1_per_GPa": 1.6, "kinetic_energy_and_motion": "Zr 100%"}, {"frequency_cm-1": 188, "symmetry": "E1g", "allowed_in": "Raman", "gruneisen_parameter": 1.42, "slope_cm-1_per_GPa": 1.6, "kinetic_energy_and_motion": "Zr 100%"}, {"frequency_cm-1": 221, "symmetry": "B1g", "allowed_in": "neither Raman nor infrared", "gruneisen_parameter": 2.16, "slope_cm-1_per_GPa": 2.8, "kinetic_energy_and_motion": "Ga 58%, Zr 41%"}, {"frequency_cm-1": 234, "symmetry": "B2u", "allowed_in": "neither Raman nor infrared", "gruneisen_parameter": 1.51, "slope_cm-1_per_GPa": 2.1, "kinetic_energy_and_motion": "Zr 97%"}, {"frequency_cm-1": 258, "symmetry": "A2u", "allowed_in": "infrared", "gruneisen_parameter": 1.83, "slope_cm-1_per_GPa": 2.8, "kinetic_energy_and_motion": "Zr 71%, Ga 26%"}, {"frequency_cm-1": 310, "symmetry": "A1g", "allowed_in": "Raman", "gruneisen_parameter": 1.14, "slope_cm-1_per_GPa": 2.1, "kinetic_energy_and_motion": "Zr 100%"}, {"frequency_cm-1": 314, "symmetry": "B1g", "allowed_in": "neither Raman nor infrared", "gruneisen_parameter": 1.17, "slope_cm-1_per_GPa": 2.2, "kinetic_energy_and_motion": "Zr 97%"}, {"frequency_cm-1": 430, "symmetry": "A2u", "allowed_in": "infrared", "gruneisen_parameter": 1.27, "slope_cm-1_per_GPa": 3.2, "kinetic_energy_and_motion": "C 91%; stretches Zr–C"}, {"frequency_cm-1": 440, "symmetry": "B2u", "allowed_in": "neither Raman nor infrared", "gruneisen_parameter": 1.33, "slope_cm-1_per_GPa": 3.5, "kinetic_energy_and_motion": "C 92%; stretches Zr–C"}, {"frequency_cm-1": 517, "symmetry": "E2g", "allowed_in": "Raman", "gruneisen_parameter": 1.11, "slope_cm-1_per_GPa": 3.4, "kinetic_energy_and_motion": "C 94%; stretches Zr–C"}, {"frequency_cm-1": 518, "symmetry": "E1u", "allowed_in": "infrared", "gruneisen_parameter": 1.13, "slope_cm-1_per_GPa": 3.5, "kinetic_energy_and_motion": "C 91%; stretches Zr–C"}, {"frequency_cm-1": 519, "symmetry": "E1g", "allowed_in": "Raman", "gruneisen_parameter": 1.11, "slope_cm-1_per_GPa": 3.4, "kinetic_energy_and_motion": "C 94%; stretches Zr–C"}, {"frequency_cm-1": 519, "symmetry": "E2u", "allowed_in": "neither Raman nor infrared", "gruneisen_parameter": 1.12, "slope_cm-1_per_GPa": 3.5, "kinetic_energy_and_motion": "C 91%; stretches Zr–C"}, {"frequency_cm-1": 546, "symmetry": "E1u", "allowed_in": "infrared", "gruneisen_parameter": 1.08, "slope_cm-1_per_GPa": 3.5, "kinetic_energy_and_motion": "C 97%; stretches Zr–C"}, {"frequency_cm-1": 546, "symmetry": "E2u", "allowed_in": "neither Raman nor infrared", "gruneisen_parameter": 1.08, "slope_cm-1_per_GPa": 3.5, "kinetic_energy_and_motion": "C 97%; stretches Zr–C"}, {"frequency_cm-1": 550, "symmetry": "B1g", "allowed_in": "neither Raman nor infrared", "gruneisen_parameter": 1.08, "slope_cm-1_per_GPa": 3.6, "kinetic_energy_and_motion": "C 95%; stretches Zr–C"}, {"frequency_cm-1": 557, "symmetry": "A1g", "allowed_in": "Raman", "gruneisen_parameter": 1.08, "slope_cm-1_per_GPa": 3.6, "kinetic_energy_and_motion": "C 95%; stretches Zr–C"}, {"frequency_cm-1": 623, "symmetry": "A2u", "allowed_in": "infrared", "gruneisen_parameter": 1.01, "slope_cm-1_per_GPa": 3.8, "kinetic_energy_and_motion": "C 98%; stretches Zr–C"}, {"frequency_cm-1": 626, "symmetry": "B2u", "allowed_in": "neither Raman nor infrared", "gruneisen_parameter": 1.01, "slope_cm-1_per_GPa": 3.8, "kinetic_energy_and_motion": "C 98%; stretches Zr–C"}], "bulk_modulus_GPa": 168, "percent_change_of_axes_for_1_percent_of_volume": {"a": 0.3, "c": 0.4}}, "structure": {"cell": {"a": 3.348, "c": 24.834}, "sites": [["Zr", "4e", 0, 0, 0.159], ["Zr", "4f", "1/3", "2/3", 0.0529], ["Ga", "2c", "1/3", "2/3", 0.25], ["C", "2a", 0, 0, 0], ["C", "4f", "1/3", "2/3", 0.612]], "relaxed_in": "r²SCAN", "starting_structure": "a calculated one, made by putting other elements into a structure from the Materials Project or the Crystallography Open Database and relaxing it with the learned potential PET-OMat"}, "ground_state": {"method": "r²SCAN", "program": "dft", "energy_above_hull_meV_per_atom": 0, "magnetic_order": "none"}, "notes_on_the_results": {"notes": ["If it's really a metal, free electrons largely hide the infrared lines.", "Its harmonic spectrum, by frozen waves, leaves it unsettled whether any mode is imaginary. The lowest came out at 12i cm⁻¹ at q = (1/2, 0, 1/4)."]}, "run_times": {"this_property": ["r²SCAN relaxation in a fixed cell, 5 runs (16 atoms, 450 k-points): from 16 s (1 step) to 36 s (4 steps) on 16 vCPUs (Intel Xeon), summing to 2.0 min.", "r²SCAN DFPT Γ-point phonons with their ground state, 3 runs (16 atoms, 450 k-points): 20 to 21 min each on 16 vCPUs (Intel Xeon), summing to 62 min.", "Together these used 17 vCPU-hours."]}}